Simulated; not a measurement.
{"formula": "Ti6Ga2O", "space_group": "Fm-3m", "property": "surface energy and band edges", "of": {"face": "(1 1 1)", "termination": "half a plane of O, with Ti3Ga at 1.20 Å beneath it as cut"}, "method": {"name": "r²SCAN on a slab, with HSE06 for the band edges that are marked so", "program": "dft", "known_error": "In our tests on ten faces, ionisation energies were on average 0.4 eV off in HSE06 and 0.8 in r²SCAN, and up to 1.1 and 1.7 too low (MgO), and seven faces' affinities 0.3 and 0.4 eV off on average, and up to 0.9 and 1.2; the surface energy is untested."}, "notes": ["The band edges given are the crystal's own.", "The surface stress is rough: in our test on one face of a metal, it went from 0.8 to 1.9 N/m with the mesh and the thickness.", "The cut leaves half of one plane on each side, and a face that ends in a whole plane can have very different values.", "The cut breaks 21.2 Ti–Ga (2.86 Å), 21.2 Ti–Ti (2.97 Å) and 10.6 Ti–O (2.10 Å) bonds per nm², for the two new faces together.", "The slab is bare and stoichiometric. A learned potential (PET-OMat) chose its cut and starting positions, from which r²SCAN relaxed it, with its middle held. A reconstruction may have been missed.", "The remaining notes are on the crystal's structure and ground state.", "In an intermetallic compound, boride, carbide or silicide of a transition metal, the gap in r²SCAN can be too wide as well as too narrow."], "caution": "Some of these results are doubtful; see the notes after them.", "values": {"surface_energy_J_per_m2": 1.89, "ionisation_energy_eV": 4.5, "electron_affinity_eV": 4.37, "ionisation_energy_hse06_eV": 4.64, "electron_affinity_hse06_eV": 4.33, "work_function_eV": 4.33, "gap_at_face_eV": 0.0, "tensile_surface_stress_averaged_over_directions_N_per_m": 1.1, "outer_atoms_move_out_from_slab_middle_A": {"O": -0.24}}, "structure": {"cell": {"a": 8.091}, "sites": [["Ti", "24e", 0.2597, 0, 0], ["Ga", "8c", 0.25, 0.25, 0.25], ["O", "4a", 0, 0, 0]], "relaxed_in": "r²SCAN", "starting_structure": "a calculated one from the Alexandria database", "slab": {"atoms": 90, "thickness_A": 23.4, "surface_cell": {"a": 5.72, "b": 9.91, "gamma": 90.0}}}, "ground_state": {"method": "r²SCAN", "program": "dft", "energy_above_hull_meV_per_atom": 27, "magnetic_order": "none"}, "notes_on_the_results": {"notes": ["The face has states of its own at the Fermi level. Moments or a larger reconstruction could open a gap and lower the energy.", "HSE06 was run on a mesh that is coarse for a slab with no gap, so its band edges are less sure.", "Another cut of this face gives 1.89 J/m², as the mean of its two sides."]}, "run_times": {"this_property": ["The learned potential PET-OMat, first guess at the structure, which DFT may not use (9 atoms): 11 s on 4 vCPUs (AMD EPYC).", "The learned potential PET-OMat, screening and relaxations of candidate slabs, 3 runs (at most 128 atoms): from 29 s (1 face) to 1.7 min (7 faces) on 16 vCPUs (Intel Xeon), summing to 2.7 min.", "r²SCAN single point, 12 runs: from 9 s (9 atoms, 200 k-points) to 14 min (45 atoms, 100 k-points, cell with vacuum) on 4 vCPUs, summing to 30 min.", "r²SCAN single point, 3 runs (cell with vacuum): from 57 s (45 atoms, 100 k-points) to 88 s (54 atoms, 70 k-points) on 16 vCPUs (AMD EPYC), summing to 3.5 min.", "r²SCAN single point (90 atoms, 60 k-points, cell with vacuum): 8 s on one H100 GPU.", "r²SCAN single point, 4 runs: from 96 s (27 atoms, 100 k-points, cell with vacuum) to 7.7 min (18 atoms, 840 k-points) on 4 vCPUs (Intel Xeon), summing to 15 min.", "r²SCAN single point, 2 runs (cell with vacuum): 31 s (36 atoms, 70 k-points) and 2.8 min (54 atoms, 60 k-points) on 16 vCPUs (AMD EPYC).", "r²SCAN relaxation in a fixed cell, 2 runs (cell with vacuum): 29 s (27 atoms, 16 k-points, 5 steps) and 3.0 min (36 atoms, 12 k-points, 6 steps) on 4 vCPUs.", "r²SCAN relaxation in a fixed cell, 3 runs (cell with vacuum): from 14 s (27 atoms, 49 k-points, 5 steps) to 1.8 min (54 atoms, 28 k-points, 4 steps) on 16 vCPUs, summing to 2.4 min.", "r²SCAN relaxation in a fixed cell (54 atoms, 12 k-points, cell with vacuum, 6 steps): 4 s on one H100 GPU.", "r²SCAN relaxation in a fixed cell, 4 runs (cell with vacuum): from 44 s (45 atoms, 49 k-points, 4 steps) to 3.2 min (90 atoms, 28 k-points, 2 steps) on 16 vCPUs, summing to 5.9 min.", "r²SCAN relaxation in a fixed cell, 2 runs (27 atoms, cell with vacuum, 5 steps): 40 s (16 k-points) and 66 s (49 k-points) on 4 vCPUs (Intel Xeon 6975P-C).", "HSE06 single point with band energies (9 atoms, 5×5×5 k-mesh, bands at 4 k-points): 15 s on 16 vCPUs (AMD EPYC).", "HSE06 single point (9 atoms, 5×5×5 k-mesh): 11 s on 16 vCPUs (AMD EPYC).", "HSE06 single point with band energies, 3 runs (9 atoms, 5×5×5 k-mesh): from 14 s (bands at 10 k-points) to 29 s (bands at 11 k-points) on 16 vCPUs, summing to 63 s.", "r²SCAN single point with band energies (9 atoms, 5×5×5 k-mesh, bands at 1 k-point): 3 s on 4 vCPUs (AMD EPYC 9R45).", "HSE06 single point, 4 runs (cell with vacuum): from 93 s (27 atoms, 16 k-points) to 4.7 min (54 atoms, 12 k-points) on 16 vCPUs, summing to 10 min.", "Together these used 11 vCPU-hours and 12 s of an H100.", "These runs were for 4 cuts of its faces together."]}}